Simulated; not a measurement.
{"formula": "La4Al13", "space_group": "C2/m", "property": "electric field gradients and quadrupole couplings", "method": {"name": "r²SCAN", "program": "dft", "known_error": "In our tests on 74 crystals, 83 quadrupole couplings of various elements lay typically 10% from the measured ones, and within 25% four times in five, though small ones can be far off."}, "notes": ["The gradients are for atoms at rest. Vzz is the tensor's principal value of largest size. A coupling is the size of eQVzz/h, for the isotope's tabulated quadrupole moment Q (Stone, IAEA, INDC(NDS)-0833, 2021). A site's number counts its element's sites in the structure's order."], "caution": "Some of these results are doubtful; see the notes after them.", "values": {"sites": {"La1": {"Vzz_1e21_V_per_m2": 1.81, "asymmetry": 0.72, "isotope": "139La", "quadrupole_coupling_size_MHz": 9.0, "highest_NQR_line_MHz": 1.82}, "La2": {"Vzz_1e21_V_per_m2": 2.68, "asymmetry": 0.36, "isotope": "139La", "quadrupole_coupling_size_MHz": 13.3, "highest_NQR_line_MHz": 2.82}, "Al1": {"Vzz_1e21_V_per_m2": 2.52, "asymmetry": 0.85, "Vzz_axis": "at 50° to its shortest bond (to Al)", "isotope": "27Al", "quadrupole_coupling_size_MHz": 8.94, "highest_NQR_line_MHz": 2.42}, "Al2": {"Vzz_1e21_V_per_m2": -1.49, "asymmetry": 0.53, "Vzz_axis": "along a (towards a neighbouring Al)", "isotope": "27Al", "quadrupole_coupling_size_MHz": 5.29, "highest_NQR_line_MHz": 1.51}, "Al3": {"Vzz_1e21_V_per_m2": 1.16, "asymmetry": 0.17, "Vzz_axis": "at 70° to its shortest bond (to Al)", "isotope": "27Al", "quadrupole_coupling_size_MHz": 4.12, "highest_NQR_line_MHz": 1.23}, "Al4": {"Vzz_1e21_V_per_m2": 1.31, "asymmetry": 0.97, "isotope": "27Al", "quadrupole_coupling_size_MHz": 4.66, "highest_NQR_line_MHz": 1.24}, "Al5": {"Vzz_1e21_V_per_m2": 1.41, "asymmetry": 0.68, "Vzz_axis": "towards a neighbouring Al", "isotope": "27Al", "quadrupole_coupling_size_MHz": 4.99, "highest_NQR_line_MHz": 1.39}, "Al6": {"Vzz_1e21_V_per_m2": 1.14, "asymmetry": 0.97, "Vzz_axis": "towards a neighbouring Al", "isotope": "27Al", "quadrupole_coupling_size_MHz": 4.05, "highest_NQR_line_MHz": 1.08}, "Al7": {"Vzz_1e21_V_per_m2": -0.86, "asymmetry": 0.32, "Vzz_axis": "at 70° to its shortest bond (to Al)", "isotope": "27Al", "quadrupole_coupling_size_MHz": 3.05, "highest_NQR_line_MHz": 0.899}}}, "structure": {"cell": {"a": 19.7, "b": 4.446, "c": 8.808, "beta": 101.14}, "sites": [["La", "4i", 0.2215, 0, 0.6736], ["La", "4i", 0.4564, 0, 0.2484], ["Al", "2a", 0, 0, 0], ["Al", "4i", 0.0627, 0, 0.4902], ["Al", "4i", 0.1408, 0, 0.9738], ["Al", "4i", 0.1543, 0, 0.2915], ["Al", "4i", 0.2887, 0, 0.0631], ["Al", "4i", 0.3709, 0, 0.5539], ["Al", "4i", 0.3963, 0, 0.8787]], "relaxed_in": "r²SCAN", "starting_structure": "a calculated one from the Open Quantum Materials Database"}, "ground_state": {"method": "r²SCAN", "program": "dft", "energy_above_hull_meV_per_atom": 90, "magnetic_order": "none"}, "notes_on_the_results": {"notes": ["By Löwdin's projections, Al1's p orbital along the axis of Vzz holds 0.53 electrons, and the two across it 0.70 each on average; Al2's p orbital along the axis of Vzz holds 0.78 electrons, and the two across it 0.75 each on average; Al5's p orbital along the axis of Vzz holds 0.66 electrons, and the two across it 0.75 each on average. These counts move charge from anions to cations, so they compare only between sites with like neighbours, and to about 0.03 electron. In our tests an imbalance of under 0.2 electron followed the gradient poorly.", "At La1 and La2, a coarser mesh of k-points may change the gradient by up to a quarter, or by 0.04 × 10²¹ V/m² where it is small.", "Where the asymmetry is near 1, Vzz's sign and axis say little."]}, "run_times": {"this_property": ["r²SCAN single point with electric field gradients, 2 runs (17 atoms): 10 s (240 k-points) and 21 s (588 k-points) on 16 vCPUs.", "r²SCAN single point (17 atoms, 240 k-points): 17 s on 16 vCPUs (Intel Xeon).", "Together these used 13 vCPU-minutes."]}}